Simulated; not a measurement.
{"formula": "RbLaW2O8", "space_group": "C2/m", "property": "point defect", "of": {"defect": "F on O's site", "site": ["O", "4i", 0.0836, 0, 0.9084]}, "method": {"name": "HSE06 supercell at one k-point, with the atoms held where r²SCAN left them after a search in PBEsol, and corrected for its size", "program": "VASP 6.6.1, with our DFT code for the band gap and the permittivities, and pydefect 0.10.1 for the correction"}, "notes": ["Only the nearest neighbours are listed, so longer bonds may be left out.", "In such a compound of W, HSE06's gap may be too wide as well as too narrow, and the levels' depths err with it.", "The remaining notes are on the crystal's structure and ground state.", "In a wide-gap oxide of Ti, V, Nb, Ta, Mo or W, the gap in r²SCAN is typically 0 to 15% below the measured edge of absorption, by our tests."], "caution": "Some of these results are doubtful; see the notes after them.", "structure": {"cell": {"a": 10.39, "b": 10.941, "c": 7.682, "beta": 126.03}, "sites": [["Rb", "4i", 0.1853, 0, 0.5322], ["La", "4g", 0, 0.1973, 0], ["W", "4h", 0, 0.3369, 0.5], ["W", "4i", 0.3024, 0, 0.0672], ["O", "4i", 0.0836, 0, 0.9084], ["O", "4i", 0.4859, 0, 0.6547], ["O", "8j", 0.0438, 0.2389, 0.3571], ["O", "8j", 0.1667, 0.3745, 0.0519], ["O", "8j", 0.2154, 0.3743, 0.7307]], "relaxed_in": "r²SCAN", "starting_structure": "a measured one from the Crystallography Open Database"}, "values": {"host_band_gap_eV": 5.2, "stable_charges": [1, -1], "further_charges_may_be_stable": true, "transition_levels": [{"charges": "+1/-1", "above_valence_band_eV": 4.19, "below_conduction_band_eV": 1.01}]}, "ground_state": {"method": "r²SCAN", "program": "our DFT code", "energy_above_hull_meV_per_atom": 0, "magnetic_order": "none"}, "notes_on_the_results": {"notes": ["Charges from +1 to −1 were calculated, in a supercell of 96 atoms whose images lie 10.9 Å apart. There, at one mean-value k-point, away from Γ, VASP relaxed twelve defect structures with PBEsol, and then, with r²SCAN, the best at each charge that the defect held. A relaxation stops, often at its first step in the second functional, once it is predicted to gain under 4 meV more in the first or 8 meV in the second, and that gain is counted. One that runs out of steps may have up to 50 meV left. The size correction (after Kumagai and Oba) uses a static permittivity of 12.3 to 14.2 by axis. Of three sites it is on the one that is lowest at a charge of +1, by 0.01 and 0.06 eV in PBEsol. Its other charges were started only there, and on another site its levels may differ. Of the five sites that O has, only three were calculated.", "VASP then ran HSE06 on three of the defect's structures and on the perfect cell, with the atoms held. Those are the states that were stable in r²SCAN or might become so, and the hybrid hasn't tested any other charge. The valence-band top is the perfect cell's highest level, moved by r²SCAN's step from its k-point to the true top, and the gap of 5.2 eV is HSE06's by our DFT code. These values leave out spin–orbit coupling, which narrows the ground state's gap by 0.08 eV.", "As the Fermi level rises through the gap, the defect's charge goes from +1 to −1. (+1/−1) lies 4.19 eV above the valence-band top and 1.01 eV below the conduction-band bottom. It takes more than one electron at once, but there the charge 0 lies 0.00 eV higher, so near that a negative U isn't shown.", "Counting from the valence-band top, the study from r²SCAN's energies, in the same gap, has (+1/0) at 4.20 eV; (0/−1) at 4.22 eV.", "At a charge of +1, it has 1 W at 2.03 Å, 2 La at 2.69 Å and 1 Rb at 2.84 Å, where O had 1 W at 1.84 Å, 2 La at 2.57 Å and 1 Rb at 2.85 Å. At a charge of −1, it has 1 W at 2.10 Å, 2 La at 2.58 to 2.68 Å and 1 Rb at 2.81 Å, where O had 1 W at 1.84 Å, 2 La at 2.57 Å and 1 Rb at 2.85 Å.", "Another form of this crystal is 2 meV per atom lower, so this one may be unstable to a distortion that this supercell can't hold."], "on_the_method": {"known_error": "Twenty donors' levels were 0.13 eV from measured ones on average, but the eight deeper than 0.1 eV were 0.3 off and the worst 1.2."}}, "run_times": {"this_property": ["Our DFT code, r²SCAN single point (24 atoms, 3×3×3 k-mesh): 12 s on 4 vCPUs (Intel Xeon 6975P-C).", "Our DFT code, HSE06 single point with band energies (24 atoms, 16 k-points, bands at 4 k-points): 57 s on 16 vCPUs (AMD EPYC).", "Our DFT code, r²SCAN single point with band energies (24 atoms, 60 k-points, bands at 4 k-points): 9 s on 16 vCPUs (Intel Xeon).", "Our DFT code, r²SCAN DFPT Γ-point phonons, permittivity and Born charges with their ground state (24 atoms, 3×3×3 k-mesh, further k-points of its own for the field's response): 6 s on one H100 GPU.", "pydefect, finite-size charge corrections, 13 runs: 2 to 3 s each on 4 vCPUs, summing to 30 s.", "Its runs, timed or not, include those on the perfect crystal, and the semilocal search for the defect's structures."]}}